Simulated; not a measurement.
{"series": "CH3C(C)CHC(CH3)CH2O* + O* → CH3C(C)CHC(CH3)CHO* + OH*, on the clean faces of conductors", "what_changes": "the face", "about": "These values are gathered from the members' own records, and the series may have further members that aren't given here. A pair of members is compared in the methods that have both. The methods disagree on it if two put it in opposite orders, each by more than any stated margin, and it's otherwise too close to tell if one is within that margin. Signs are counted likewise. A percentage is null where the mean size is within the margin. Agreement between methods doesn't show that they're right.", "quantities": [{"quantity": "the reaction's energy, in eV", "methods_and_checks": ["Plane-wave PAW DFT. rev-vdW-DF2 made the structures and vibrations, from starts that learned potentials proposed, and r²SCAN+rVV10, optB88-vdW and RPBE are single points on those structures. optB88-vdW is close kin to rev-vdW-DF2, so their agreement shows little, and RPBE has no dispersion, so it binds large fragments too weakly. A star marks what is adsorbed. Each fragment is alone in its cell on a clean face, where a film that grows is crowded and rough. Energies are electronic, with no zero-point energy unless they say so. Against 9 binding energies of H, O and small molecules on Ru, Rh and Ir, derived from measurements, the mean absolute error was 0.33 eV (29% of the mean size) in rev-vdW-DF2, 0.49 (43%) in r²SCAN+rVV10, 0.33 (29%) in optB88-vdW and 0.29 (25%) in RPBE. In rev-vdW-DF2, all of them were too strong. RPBE's error is mostly that of NH₃ and two alkanes, which it binds too weakly or not at all. In rev-vdW-DF2, 7 differences between them of over 0.2 eV (0.61 on average) were 25% off, and 100% had the right sign. So rev-vdW-DF2 missed our pass mark (0.2 eV and 25%, with differences under 50% off and 85% right in sign). Trends between faces are barely tested. No measured case had a halogen, a precursor or a large ligand, or was on Mo or a compound."], "members": [{"member": "Ru(0001)", "rev-vdW-DF2": 0.38, "r²SCAN+rVV10": 0.39, "optB88-vdW": 0.42, "RPBE": 0.38}, {"member": "Ru(10-11)", "rev-vdW-DF2": -0.2, "r²SCAN+rVV10": -0.28, "optB88-vdW": -0.12, "RPBE": -0.1}], "agreement": {"margin": 0.05, "all methods but RPBE": {"on_each_member's_sign": {"agree": 2, "disagree": 0}, "on_each_pair's_order": {"agree": 1, "disagree": 0}}, "all methods": {"on_each_member's_sign": {"agree": 2, "disagree": 0}, "on_each_pair's_order": {"agree": 1, "disagree": 0}}, "r²SCAN+rVV10 against rev-vdW-DF2": {"on_each_member's_sign": {"agree": 2, "disagree": 0}, "on_each_pair's_order": {"agree": 1, "disagree": 0}, "mean_difference": -0.035, "mean_absolute_difference_as_percent_of_the_mean_size": 15.5, "mean_absolute_difference_in_changes_between_members_as_percent_of_their_mean_size": 15.5}, "optB88-vdW against rev-vdW-DF2": {"on_each_member's_sign": {"agree": 2, "disagree": 0}, "on_each_pair's_order": {"agree": 1, "disagree": 0}, "mean_difference": 0.06, "mean_absolute_difference_as_percent_of_the_mean_size": 20.7, "mean_absolute_difference_in_changes_between_members_as_percent_of_their_mean_size": 6.9}, "RPBE against rev-vdW-DF2": {"on_each_member's_sign": {"agree": 2, "disagree": 0}, "on_each_pair's_order": {"agree": 1, "disagree": 0}, "mean_difference": 0.05, "mean_absolute_difference_as_percent_of_the_mean_size": 17.2, "mean_absolute_difference_in_changes_between_members_as_percent_of_their_mean_size": 17.2}}}, {"quantity": "the barrier, as the rise from the reactants to the highest of them, the top and the products, in eV", "methods_and_checks": ["Plane-wave PAW DFT. rev-vdW-DF2 made the structures and vibrations, from starts that learned potentials proposed, and r²SCAN+rVV10, optB88-vdW and RPBE are single points on those structures. optB88-vdW is close kin to rev-vdW-DF2, so their agreement shows little, and RPBE has no dispersion, so it binds large fragments too weakly. A star marks what is adsorbed. Each fragment is alone in its cell on a clean face, where a film that grows is crowded and rough. Energies are electronic, with no zero-point energy unless they say so. Against 15 barriers of small molecules on Ru, Rh, Ir and NiAl, derived from measurements (three are those of functionals that match molecular beams, one of them RPBE), the mean absolute error was 0.41 eV (46% of the mean size) in rev-vdW-DF2, 0.50 (55%) in r²SCAN+rVV10, 0.35 (39%) in optB88-vdW and 0.16 (18%) in RPBE. On average rev-vdW-DF2 put the 7 from the gas 0.56 eV (77%) too low, the 5 splittings on the surface 0.29 eV (31%) too low and the 3 recombinations 0.28 eV (22%) too high. In rev-vdW-DF2, 29 differences between them of over 0.2 eV (0.87 on average) were 58% off, and 86% had the right sign. So rev-vdW-DF2 missed our pass mark (0.2 eV and 25%, with differences under 50% off and 85% right in sign). RPBE met it. Trends between faces are barely tested. No measured case had a halogen, a precursor or a large ligand, or was on Mo or a silicide."], "members": [{"member": "Ru(0001)", "rev-vdW-DF2": 1.76, "r²SCAN+rVV10": 1.88, "optB88-vdW": 1.81, "RPBE": 1.83}, {"member": "Ru(10-11)", "rev-vdW-DF2": 1.49, "r²SCAN+rVV10": 1.65, "optB88-vdW": 1.51, "RPBE": 1.44}], "agreement": {"margin": 0.05, "all methods but RPBE": {"on_each_member's_sign": {"agree": 2, "disagree": 0}, "on_each_pair's_order": {"agree": 1, "disagree": 0}}, "all methods": {"on_each_member's_sign": {"agree": 2, "disagree": 0}, "on_each_pair's_order": {"agree": 1, "disagree": 0}}, "r²SCAN+rVV10 against rev-vdW-DF2": {"on_each_member's_sign": {"agree": 2, "disagree": 0}, "on_each_pair's_order": {"agree": 1, "disagree": 0}, "mean_difference": 0.14, "mean_absolute_difference_as_percent_of_the_mean_size": 8.6, "mean_absolute_difference_in_changes_between_members_as_percent_of_their_mean_size": 14.8}, "optB88-vdW against rev-vdW-DF2": {"on_each_member's_sign": {"agree": 2, "disagree": 0}, "on_each_pair's_order": {"agree": 1, "disagree": 0}, "mean_difference": 0.035, "mean_absolute_difference_as_percent_of_the_mean_size": 2.2, "mean_absolute_difference_in_changes_between_members_as_percent_of_their_mean_size": 11.1}, "RPBE against rev-vdW-DF2": {"on_each_member's_sign": {"agree": 2, "disagree": 0}, "on_each_pair's_order": {"agree": 1, "disagree": 0}, "mean_difference": 0.01, "mean_absolute_difference_as_percent_of_the_mean_size": 3.7, "mean_absolute_difference_in_changes_between_members_as_percent_of_their_mean_size": 44.4}}}]}